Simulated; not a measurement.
{"formula": "TaCl4F", "space_group": "I-4", "property": "spin–orbit splittings at the band edges", "method": {"name": "r²SCAN with spin–orbit coupling", "program": "dft", "known_error": "In our tests on 11 semiconductors with no atom heavier than tellurium, r²SCAN's split-off energies were typically 5% under the measured ones (in Carrier and Wei, arXiv:cond-mat/0403409), while its gaps are usually too narrow, and its spin splittings have had only one test against measurement (Sakano et al., arXiv:1205.3005)."}, "notes": ["The bands, and so the gap, were made self-consistent with spin–orbit coupling, with no atom moved.", "Coordinates of k are in the reciprocal axes of the conventional cell.", "The remaining notes are on the crystal's structure and ground state.", "In a crystal of molecules, the gap in r²SCAN+rVV10 was typically 35 to 45% narrower than by G₀W₀ in our tests."], "caution": "The crystal's structure or ground state is in some doubt; see the notes after the results.", "values": {"r²SCAN_gap_without_the_coupling_eV": 3.45, "r²SCAN_gap_with_the_coupling_eV": 3.36, "valence_top_at": "near k = (0.33, 0.08, 0.42)", "conduction_bottom_at": "near k = (0, 0, 0.42)", "valence_spin_splitting_meV": 19, "conduction_spin_splitting_meV": 0}, "structure": {"cell": {"a": 12.496, "c": 7.98}, "sites": [["Ta", "8g", 0.0476, 0.227, 0.0314], ["Cl", "8g", 0.042, 0.1701, 0.3066], ["Cl", "8g", 0.0368, 0.2336, 0.743], ["Cl", "8g", 0.0604, 0.6299, 0.0709], ["Cl", "8g", 0.1921, 0.7085, 0.4519], ["F", "8g", 0.0825, 0.8751, 0.0085]], "relaxed_in": "r²SCAN+rVV10", "starting_structure": "a measured one from the Crystallography Open Database"}, "ground_state": {"method": "r²SCAN+rVV10", "program": "dft", "energy_above_hull_meV_per_atom": 0, "magnetic_order": "none"}, "notes_on_the_results": {"notes": ["Without the coupling, neither edge is a threefold level that lies clear of the other bands, so no split-off energy is given.", "Spins at the valence edge: the band's two branches lie 19 meV apart. The edge lies 0.114 Å⁻¹ from the zone-boundary point k = (0.5, 0, 0.5), where time reversal makes them meet, and 11 meV higher than the band there. The mean of the two branches is higher at the edge too, and without the coupling the edge already lies 0.11 Å⁻¹ from that point. So it has been moved by something besides the splitting, and no linear coefficient describes it. Close to that point the band's branches part by 2αk, with α of 0.14 eV Å roughly along [2 −3 2] and next to nothing across it, which doesn't count as the edge's.", "Spins at the conduction edge: the band's two branches lie within 1 meV of each other. The edge is a valley away from the k-points at which time reversal makes them meet, so it has no linear coefficient. Of such points the band comes nearest to the edge at Γ, 15 meV higher, near which its branches part by 2αk, with α of 0.09 eV Å across [0 0 1] and next to nothing along it.", "The remaining notes are on the crystal's structure and ground state.", "The crystal's relaxation moved far from the starting structure."]}, "run_times": {"this_property": ["r²SCAN single point (24 atoms, 3×3×3 k-mesh): 20 s on 4 vCPUs (AMD EPYC).", "r²SCAN single point (24 atoms, 81 k-points): 15 s on 16 vCPUs (AMD EPYC).", "r²SCAN single point with band energies, 4 runs (24 atoms, 3×3×3 k-mesh): from 14 s (bands at 23 k-points) to 32 s (bands at 68 k-points) on 16 vCPUs (AMD EPYC), summing to 94 s.", "r²SCAN+SOC single point with band energies (24 atoms, 3×3×3 k-mesh, with a search for the band edges over many further k-points): 70 s on 16 vCPUs (AMD EPYC).", "Together these used 49 vCPU-minutes."]}}